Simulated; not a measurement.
{"formula": "Cs2Sc2PaSe6", "space_group": "C2/m", "property": "magnetic ground state among collinear orders", "method": {"name": "r²SCAN+rVV10", "program": "dft", "known_error": "On compounds of Ce, Yb and the actinides in our tests, it told rightly whether a magnet has a net moment or is an antiferromagnet in 29 of 41, and gave moments to 30 of 43 that have no magnetic order. Its competing phases and elements may have used any of our builds. Put on one zero, their energies agreed within 0.13 meV per atom in nine of ten, but about one magnetic run in fifty ended in another state."}, "notes": ["The moments are spins alone, and a site's is that within a sphere whose radius is about 0.4 of its atom's shortest bond.", "The values with spin–orbit coupling rest on a further run, with no atom moved and the spins started along c. All the others leave it out.", "Few compounds of Pa have been made, so a missing competing phase is likelier than usual.", "A partly filled 5f shell has several states in r²SCAN, and a calculation can end in one that is up to 0.1 eV per atom above the lowest, with another gap and another ranking of the magnetic orders.", "The moments on protactinium are the spins alone, without the orbital moment, which opposes the spin and is usually as large or larger. The real moments on protactinium, and their order, may be quite different, or they may vanish.", "r²SCAN puts the filled 5f levels of protactinium too high and the empty ones too low, so the real gap may be much wider than r²SCAN's.", "With spin–orbit coupling a gap in r²SCAN+rVV10 is usually too narrow, so it needn't be nearer the real one than the gap without."], "caution": "Some of these results are doubtful; see the notes after them.", "values": {"magnetic_order": "ferromagnetic", "kind_of_order_is_decided_in_this_method": false, "net_moment_μB_per_formula_unit": 1.0, "magnetisation_T": 0.033, "site_moments_μB": {"Pa": 0.95}, "with_spin_orbit": {"sizes_of_spin_moments_μB": {"Pa": 0.86}, "net_spin_moment_μB_per_formula_unit": 0.93}, "without_it_on_the_same_k_points": {"sizes_of_spin_moments_μB": {"Pa": 0.95}, "net_spin_moment_μB_per_formula_unit": 1.0}, "list_of_orders": [{"order": "parallel spins", "energy_meV_per_magnetic_atom": 0}, {"order": "spins opposed in none of the Pa–Pa pairs at 6.95 Å, none at 6.98 Å and all at 8.77 Å", "energy_meV_per_magnetic_atom": 0.0}, {"order": "spins opposed in all of the Pa–Pa pairs at 6.95 Å, half at 6.98 Å and none at 8.77 Å", "energy_meV_per_magnetic_atom": 3.0}, {"order": "spins opposed in all of the Pa–Pa pairs at 6.95 Å, half at 6.98 Å and half at 8.77 Å", "energy_meV_per_magnetic_atom": 3.0}]}, "structure": {"cell": {"a": 6.946, "b": 12.103, "c": 8.766, "beta": 105.07}, "sites": [["Cs", "4g", 0, 0.1648, 0], ["Sc", "4h", 0, 0.3332, 0.5], ["Pa", "2c", 0, 0, 0.5], ["Se", "4i", 0.2889, 0, 0.3197], ["Se", "8j", 0.232, 0.1724, 0.6794]], "relaxed_in": "r²SCAN+rVV10", "starting_structure": "a calculated one from the Alexandria database"}, "ground_state": {"method": "r²SCAN+rVV10", "program": "dft", "energy_above_hull_meV_per_atom": 2}, "notes_on_the_results": {"notes": ["By their coarse meshes of k-points, the list's energies can be several meV off.", "The magnetic order is undecided, since the lowest states are too close to rank with confidence. One of them has opposed spins and no net moment, and the values are for another.", "This is the lowest state found from eight collinear starts. The list's distances and energies, per Pa, are from rougher runs with fewer k-points, on the structure relaxed from parallel spins. With the full k-points, and relaxed only where that promised a gain, the best other state lies within 0.1 meV per Pa of it. The list leaves out further states, from +3.1 up."]}}